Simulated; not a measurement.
{"title": "On fluorinated bixbyite Y₂O₃(111), with 3.1 F per nm², Si(CH₃)₄ hands one CH₃ to one Y atom, and leaves with one of the surface's halogen atoms", "sort": "barrier of a ligand exchange", "process": "A model of a step in thermal atomic layer etching. Materials and reagents are varied systematically, so this pair needn't be a known or workable etch.", "equation": "F* + Si(CH₃)₄ → CH₃* + SiF(CH₃)₃", "notation": "A star marks what is bound to the surface. Each gas is the one written molecule, though some would condense or form dimers, as those of Al and Ga do strongly.", "surface": "fluorinated bixbyite Y₂O₃(111), with 3.1 F per nm². The reacting atom is one of the top Y atoms, chosen for its bonds to F. It starts with 3 O and 3 F as neighbours, of which no F is terminal. Only paths that hand the ligand to that atom were searched.", "series": [{"series": "On fluorides and fluorinated surfaces, Si(CH₃)₄ hands one CH₃ to a metal atom, and leaves with one of the surface's halogen atoms", "what_changes": "the surface", "here": "fluorinated bixbyite Y₂O₃(111), with 3.1 F per nm²"}, {"series": "On fluorinated bixbyite Y₂O₃(111), with 3.1 F per nm², a reagent hands one CH₃ to one Y atom, and leaves with one of the surface's halogen atoms", "what_changes": "the reagent", "here": "Si(CH₃)₄"}, {"series": "On fluorinated bixbyite Y₂O₃(111), with 3.1 F per nm², Si(CH₃)₃L hands one L to one Y atom, and leaves with one of the surface's halogen atoms", "what_changes": "the ligand L", "here": "CH₃"}, {"series": "On fluorinated bixbyite Y₂O₃(111), with 3.1 F per nm², SiL₄ hands one L to one Y atom, and leaves with one of the surface's halogen atoms", "what_changes": "the ligand L", "here": "CH₃"}], "method": {"slab": "The slab was cut from the bulk crystal, with 3 trilayers, of which the lowest is held. Some of the top layer's O were each exchanged for two F, at places that were sought with the learned potential PET-MAD and ranked in r²SCAN+rVV10. Its back has the same ending, which is held too. For this record DFT relaxed all but the 43 held atoms of the slab's 126 (Y₄₈O₆₆F₁₂), in a periodic cell of 14.97 by 14.97 Å at 120° (1.94 nm²) that is 27.5 Å high.", "dft": "Plane-wave PAW DFT, with a cutoff of 570 eV (around which the plane waves fade out), the Γ point alone, Gaussian smearing of 0.02 eV and a dipole correction. Each gas is one molecule in a box, at the same cutoff. Structures were converged on r²SCAN+rVV10's own forces, to 0.03 eV/Å unless a doubt says otherwise, by our optimiser, in which a learned potential only chooses the next point. Each energy is then a single point with a search for lower electronic states, magnetic ones included. The values in HSE06-D3(BJ), rev-vdW-DF2, RPBE and ωB97M-V are such single points on r²SCAN+rVV10's structures, and not those methods' own minima or saddles. RPBE has no dispersion term, so can put a state that dispersion binds, as it does a large adsorbed molecule, far too high.", "search": "Paths were searched with the potential PET-MAD (PET-MAD-S 1.6, learned from r²SCAN without spin), with D3(BJ) added. From 48 choices of reacting atoms it relaxed 200 poses with the bonds half made, tried to climb from 32 of them to saddles, and drove the bonds from 20 other starts, and found 21 paths, repeats included. The choices were of these sorts: Si goes to a bridging F of the same Y atom; Si goes to a bridging F that isn't bonded to that Y atom. 4 of the lowest paths were then tried in DFT. The record gives one that runs downhill from the gas if there is one, and otherwise the lowest, preferring those without side reactions. Each saddle has a negative curvature in DFT, and was followed down on both sides. A lower path, or another reaction altogether, may exist. Any barrier between the gas and the path's start wasn't searched for in DFT. Where a path's products lie above its saddle, it was ranked mostly by their energy in the potential. The potential also searched for deeper bound states, from about 30 starts in which the ligand had already passed. By the potential, none was deep enough for its rise to the products to exceed the path's largest. DFT relaxed the adsorbed complex from a given start, which came from a separate calculation of this gas's adsorption anywhere on this face.", "zero_point_terms": "They are harmonic, from the vibrations of 17 atoms at and around the reacting bonds, with all the others held. None is given for a value whose free molecule isn't wholly among those atoms.", "warnings": "The optimiser's points go through the program's interface for dynamics, which can warn of a trajectory's energy whenever the search jumps to an unrelated structure. A real change of electronic state at a given structure shows against its single point, and is then listed as a doubt."}, "known_errors": ["This sort missed our check against the temperatures at which chlorosilanes begin to exchange Cl for F on fluoride powders, which tests only an order. Over 14 cases, the path's highest point over the free reagent in r²SCAN+rVV10 put 16 of 22 like pairs (73%) in the measured order, where the mark was 75% and chance gives 50%. No other reagent or sort of surface was tested. Si(CH₃)₄, which doesn't react, lay above SiCl₄ on 5 of the 5 fluorides that have both values, where the mark was 5 of 6. No single step's measured barrier was found.", "A search with twice the effort and another seed led DFT to a highest saddle or a product over 0.1 eV lower in 8 of 28 repeated cases (by up to 1.19 eV), and to another sort of outcome in 3. On bare oxides alone, it found a lower one in 4 of 7. A finer k-mesh changed 14 cases' energies by 0.003 eV on average (0.4% of their mean size), and by at most 0.01.", "Molecules and crystals passed our check of the changes between like cases, against measured or tabulated enthalpies, which include the vibrations that these energies lack. r²SCAN+rVV10's mean errors, with their shares of the enthalpies' mean size, were 0.17 eV (5%) for 19 sublimations of halides, 0.10 eV (9%) for 13 gaseous dimers and adducts, 0.31 eV (33%) for 9 gas reactions that each exchange two to four F for Cl (half of it from InF₃ alone) and 0.33 eV (35%) for 4 reactions that form gaseous acetylacetonates. In the first two groups its values mostly lie above the enthalpies. On r²SCAN+rVV10's structures the four shares were 4, 8, 50 and 52% in HSE06-D3(BJ); 11, 10, 39 and 46% in rev-vdW-DF2; 43, 42, 41 and 53% in RPBE; 4, 5, 35 and 24% in ωB97M-V.", "Energies are electronic ones, extrapolated to no smearing, with no zero-point, thermal or entropy terms and no spin–orbit coupling. They hold for this slab and coverage, and the slab's size wasn't varied for this case."], "doubts": ["Some of these results are doubtful; see the notes after them."], "reacting_bonds": {"site_and_mechanism": "Si goes to a bridging F of the same Y atom", "bonds_to_form": ["C128–Y102", "Si127–F122"], "bonds_to_break": ["Si127–C128"], "bonds_free_to_break_or_stay": ["F122–Y102"]}, "outcome": "One saddle was found on the path.", "values": [{"quantity": "barrier", "definition": "The energy of the saddle less that of the adsorbed complex. The path itself starts 0.37 eV above the latter, and no barrier between those two was calculated.", "eV": {"r²SCAN+rVV10": 3.05, "HSE06-D3(BJ)": 3.14, "rev-vdW-DF2": 3.08, "RPBE": 3.38, "ωB97M-V": 3.13}, "agreement": "The slab's 4 methods with dispersion span 0.09 eV, or 3% of r²SCAN+rVV10's value.", "zero_point_term_to_add_eV": {"r²SCAN+rVV10": -0.04}}, {"quantity": "saddle's energy from the gas", "definition": "The energy of the saddle less that of the reactants apart. It's negative where the saddle lies below the gas's level.", "eV": {"r²SCAN+rVV10": 2.36, "HSE06-D3(BJ)": 2.24, "rev-vdW-DF2": 2.5, "RPBE": 3.56, "ωB97M-V": 2.42}, "agreement": "The slab's 4 methods with dispersion agree on the sign, and span 0.26 eV, or 11% of r²SCAN+rVV10's value. RPBE, without dispersion, has the same sign as r²SCAN+rVV10."}, {"quantity": "reverse barrier", "definition": "The energy of the saddle less that of the path's end.", "eV": {"r²SCAN+rVV10": 2.0, "HSE06-D3(BJ)": 2.1, "rev-vdW-DF2": 2.01, "RPBE": 2.15, "ωB97M-V": 2.1}, "agreement": "The slab's 4 methods with dispersion span 0.10 eV, or 5% of r²SCAN+rVV10's value.", "zero_point_term_to_add_eV": {"r²SCAN+rVV10": 0.03}}, {"quantity": "largest rise", "definition": "Each method's own largest rise from one state to a later one, between the reactants and the products, among the states that it calculated. In r²SCAN+rVV10 it's from the adsorbed complex to the saddle.", "eV": {"r²SCAN+rVV10": 3.05, "HSE06-D3(BJ)": 3.14, "rev-vdW-DF2": 3.08, "RPBE": 3.56, "ωB97M-V": 3.13}, "agreement": "The slab's 4 methods with dispersion span 0.09 eV, or 3% of r²SCAN+rVV10's value.", "zero_point_term_to_add_eV": {"r²SCAN+rVV10": -0.04}}, {"quantity": "adsorption energy", "definition": "The energy of the adsorbed complex less that of the reactants apart. It's negative where the gas binds, before it reacts.", "eV": {"r²SCAN+rVV10": -0.69, "HSE06-D3(BJ)": -0.9, "rev-vdW-DF2": -0.57, "RPBE": 0.18, "ωB97M-V": -0.71}, "agreement": "The slab's 4 methods with dispersion agree on the sign, and span 0.33 eV, or 48% of r²SCAN+rVV10's value. RPBE, without dispersion, has the opposite sign to r²SCAN+rVV10."}, {"quantity": "reaction energy", "definition": "The energy of the products apart less that of the reactants apart. It's negative where the step releases energy. The surface after was relaxed from this path's end, and may not be in its lowest form.", "eV": {"r²SCAN+rVV10": 1.36, "HSE06-D3(BJ)": 1.33, "rev-vdW-DF2": 1.39, "RPBE": 1.51, "ωB97M-V": 1.34}, "agreement": "The slab's 4 methods with dispersion agree on the sign, and span 0.06 eV, or 4% of r²SCAN+rVV10's value. RPBE, without dispersion, has the same sign as r²SCAN+rVV10."}, {"quantity": "reaction energy before anything leaves", "definition": "The energy of the path's end less that of the reactants apart.", "eV": {"r²SCAN+rVV10": 0.36, "HSE06-D3(BJ)": 0.14, "rev-vdW-DF2": 0.5, "RPBE": 1.41, "ωB97M-V": 0.31}, "agreement": "The slab's 4 methods with dispersion agree on the sign, and span 0.36 eV, or 100% of r²SCAN+rVV10's value. RPBE, without dispersion, has the same sign as r²SCAN+rVV10."}, {"quantity": "desorption energy of what leaves", "definition": "The energy of the products apart less that of the path's end. It includes the surface's relaxation afterwards, and no barrier to it was searched for.", "eV": {"r²SCAN+rVV10": 1.0, "HSE06-D3(BJ)": 1.18, "rev-vdW-DF2": 0.89, "RPBE": 0.1, "ωB97M-V": 1.02}, "agreement": "The slab's 4 methods with dispersion agree on the sign, and span 0.29 eV, or 29% of r²SCAN+rVV10's value. RPBE, without dispersion, has the same sign as r²SCAN+rVV10."}], "notes": ["No rate is given, since the barrier or the vibrations that were calculated don't support one."], "states": {"about": "All of these are r²SCAN+rVV10's, unless a key names another method. An atom's number is its place in the cell, and a bonded neighbour is any atom within about 1.3 times the sum of the covalent radii, which at a saddle can be a mere contact. Energies count from the surface before the step, with any arriving gas far away. An imaginary wavenumber is from DFT's curvature along a direction that the optimiser's model gave, so its size is a lower limit. Stiff vibrations are the harmonic ones above 1300 cm⁻¹, of the atoms around the reacting bonds alone. A slab's gap and edges are those of the whole thin slab at its k-points, surface states and underside included, so they aren't the material's own. Where a molecule has no bound empty level, its LUMO is a state of its box. The dipole is the whole cell's, and is positive where its positive end is on top.", "in_order": [{"state": "the surface before the step", "is": "a minimum", "lengths_Å": {"F122–Y102": 2.33}, "bonded_neighbours_Å": {"Y102": "O86 2.19, O85 2.19, O84 2.19, F121 2.33, F123 2.33, F122 2.33", "F122": "Y102 2.33, Y100 2.37, Y110 2.43"}, "bader_charges_e": {"Y102": 2.26, "F122": -0.85}, "gap_eV": {"r²SCAN+rVV10": 4.25, "HSE06-D3(BJ)": 5.17}, "band_edges_from_the_vacuum_eV": {"r²SCAN+rVV10": {"highest_filled": -6.06, "lowest_empty": -1.8}, "HSE06-D3(BJ)": {"highest_filled": -6.75, "lowest_empty": -1.59}}, "dipole_e_Å": 0.07}, {"state": "the arriving gas", "is": "a molecule of SiC₄H₁₂", "lengths_Å": {"Si127–C128": 1.87}, "stiff_vibrations_per_cm": [1454, 1456, 3019, 3096, 3097], "bonded_neighbours_Å": {"Si127": "C136 1.87, C140 1.87, C128 1.87, C132 1.87", "C128": "H129 1.09, H131 1.09, H130 1.09, Si127 1.87"}, "bader_charges_e": {"Si127": 2.94, "C128": -0.72}, "homo_lumo_gap_eV": {"r²SCAN+rVV10": 7.08, "HSE06-D3(BJ)": 7.36}}, {"state": "the adsorbed complex", "is": "a minimum off the path, the lowest that was found with the gas whole, which may lie at another site", "energy_eV": -0.69, "lengths_Å": {"Si127–C128": 1.86, "H138–Y96": 2.58, "H142–Y97": 2.61}, "stiff_vibrations_per_cm": [1454, 1455, 3021, 3101, 3102], "bonded_neighbours_Å": {"Y96": "O112 2.23, O94 2.24, O72 2.25, O93 2.25, O91 2.26", "Y97": "O95 2.24, O113 2.24, O73 2.24, O94 2.25, O92 2.26", "Si127": "C128 1.86, C132 1.87, C140 1.88, C136 1.88", "C128": "H131 1.09, H129 1.09, H130 1.09, Si127 1.86", "H138": "C136 1.10", "H142": "C140 1.10"}, "bader_charges_e": {"Y96": 2.2, "Y97": 2.2, "Si127": 2.94, "C128": -0.74, "H138": -0.04, "H142": -0.03, "sum over the atoms from the gas": 0.0}, "gap_eV": {"r²SCAN+rVV10": 4.3, "HSE06-D3(BJ)": 5.22}, "dipole_e_Å": 0.32}, {"state": "the path's start", "is": "a minimum", "energy_eV": -0.32, "lengths_Å": {"C128–Y102": 3.85, "Si127–F122": 3.72, "Si127–C128": 1.88, "F122–Y102": 2.32}}, {"state": "the saddle", "is": "a saddle", "energy_eV": 2.36, "lengths_Å": {"C128–Y102": 2.87, "Si127–F122": 1.72, "Si127–C128": 2.37, "F122–Y102": 4.75}, "angles_deg": {"Si127–C128–Y102": 159, "F122–Y102–C128": 29, "C128–Si127–F122": 78, "Y102–F122–Si127": 94}, "imaginary_wavenumber_per_cm": 117, "stiff_vibrations_per_cm": [1431, 1482, 2872, 2973, 3085], "bonded_neighbours_Å": {"Y102": "O86 2.14, O85 2.17, O84 2.19, F123 2.33, F121 2.34, H129 2.42, H130 2.45, C128 2.87", "F122": "Si127 1.72, Y110 2.65, Y96 2.72, Y100 2.82", "Si127": "F122 1.72, C132 1.88, C136 1.88, C140 1.91, C128 2.37", "C128": "H131 1.09, H130 1.11, H129 1.11, Si127 2.37, Y102 2.87"}, "bader_charges_e": {"Y102": 2.19, "F122": -0.92, "Si127": 2.98, "C128": -0.44}, "gap_eV": {"r²SCAN+rVV10": 3.68, "HSE06-D3(BJ)": 4.43}, "dipole_e_Å": -0.14, "other_bonds_since_the_reactants": "Y96–F122, Y102–H129 and Y102–H130 formed, and Y96–F125 parted"}, {"state": "the path's end", "is": "a minimum", "energy_eV": 0.36, "lengths_Å": {"C128–Y102": 2.68, "Si127–F122": 1.66, "Si127–C128": 6.71, "F122–Y102": 8.69}, "stiff_vibrations_per_cm": [1463, 1465, 2895, 2950, 2994], "bonded_neighbours_Å": {"Y102": "O85 2.18, O84 2.18, O86 2.20, F121 2.35, F123 2.35, C128 2.68", "F122": "Si127 1.66, Y97 2.79, Y98 2.86", "Si127": "F122 1.66, C140 1.85, C132 1.85, C136 1.85", "C128": "H129 1.10, H131 1.11, H130 1.11, Y102 2.68, Y100 2.74, Y110 2.74"}, "bader_charges_e": {"Y102": 2.22, "F122": -0.91, "Si127": 3.04, "C128": -0.66}, "gap_eV": {"r²SCAN+rVV10": 4.3, "HSE06-D3(BJ)": 5.21}, "dipole_e_Å": 0.56, "other_bonds_since_the_reactants": "Y97–F122, Y98–F122, Y100–C128 and Y110–C128 formed, and Y100–F122 and Y110–F122 parted"}, {"state": "the surface after the step", "is": "a minimum", "lengths_Å": {"C128–Y102": 2.66}, "stiff_vibrations_per_cm": [1463, 1466, 2896, 2953, 2993], "bonded_neighbours_Å": {"Y102": "O85 2.18, O84 2.18, O86 2.20, F121 2.34, F123 2.34, C128 2.66", "C128": "H129 1.10, H131 1.11, H130 1.11, Y102 2.66, Y100 2.73, Y110 2.74"}, "bader_charges_e": {"Y102": 2.22, "C128": -0.67}, "gap_eV": {"r²SCAN+rVV10": 4.26, "HSE06-D3(BJ)": 5.17}, "band_edges_from_the_vacuum_eV": {"r²SCAN+rVV10": {"highest_filled": -6.04, "lowest_empty": -1.78}, "HSE06-D3(BJ)": {"highest_filled": -6.73, "lowest_empty": -1.56}}, "dipole_e_Å": 0.09, "other_bonds_since_the_reactants": "Y100–C128 and Y110–C128 formed"}, {"state": "the leaving gas", "is": "a molecule of SiC₃H₉F", "lengths_Å": {"Si127–F122": 1.61}, "bonded_neighbours_Å": {"F122": "Si127 1.61", "Si127": "F122 1.61, C140 1.86, C132 1.86, C136 1.86"}, "bader_charges_e": {"F122": -0.88, "Si127": 3.06}, "homo_lumo_gap_eV": {"r²SCAN+rVV10": 7.31, "HSE06-D3(BJ)": 7.63}}]}, "structures": {"about": "Positions in Å of the reacting groups and the atoms that hold them, with the vacuum along +z. The minima and saddles are r²SCAN+rVV10's. The slab is periodic in its plane, so two bonded atoms may be printed a cell apart.", "the path's start": "O84 9.13 14.06 12.33; O85 7.60 10.98 12.33; O86 5.71 13.84 12.33; Y96 13.03 10.04 13.11; Y97 7.23 19.22 13.11; Y98 2.19 9.62 13.11; Y100 11.10 12.89 13.21; Y102 7.48 12.96 13.27; Y110 9.18 9.71 13.54; F121 7.43 15.01 14.40; F122 9.27 11.97 14.36; F123 5.74 11.89 14.40; Si127 9.57 12.47 18.03; C128 7.97 12.73 17.08; H129 8.04 13.61 16.43; H130 7.72 11.86 16.46; H131 7.14 12.89 17.77; C132 9.42 10.89 19.03; H133 8.57 10.93 19.71; H134 9.28 10.02 18.38; H135 10.32 10.71 19.63; C136 9.83 13.93 19.17; H137 9.90 14.86 18.61; H138 9.00 14.04 19.88; H139 10.75 13.83 19.75; C140 11.04 12.33 16.89; H141 10.97 11.46 16.24; H142 11.15 13.22 16.26; H143 11.97 12.24 17.46", "the saddle": "O84 9.13 13.99 12.37; O85 7.64 11.00 12.40; O86 5.67 13.85 12.31; Y96 13.05 10.09 13.12; Y97 7.20 19.24 13.11; Y98 2.19 9.59 13.11; Y100 11.14 12.89 13.17; Y102 7.39 12.99 13.24; Y110 9.24 9.61 13.64; F121 7.39 15.02 14.38; F122 11.20 10.75 15.00; F123 5.68 11.90 14.39; Si127 10.80 11.13 16.63; C128 8.96 12.05 15.45; H129 9.22 12.92 14.82; H130 8.15 11.45 14.99; H131 8.46 12.51 16.31; C132 9.53 10.06 17.51; H133 8.57 10.54 17.68; H134 9.35 9.16 16.91; H135 9.93 9.71 18.46; C136 11.11 12.90 17.17; H137 11.54 13.48 16.34; H138 10.21 13.43 17.48; H139 11.83 12.93 17.98; C140 12.42 10.29 17.18; H141 12.43 9.24 16.89; H142 13.29 10.78 16.73; H143 12.56 10.33 18.26", "the path's end": "O84 9.14 14.05 12.34; O85 7.62 10.98 12.34; O86 5.71 13.84 12.34; Y96 13.09 10.04 13.11; Y97 7.20 19.28 13.11; Y98 2.15 9.55 13.10; Y100 11.11 12.89 13.21; Y102 7.49 12.96 13.26; Y110 9.17 9.70 13.55; F121 7.43 15.01 14.41; F122 14.99 8.56 14.75; F123 5.74 11.89 14.40; Si127 14.94 8.68 16.41; C128 9.27 12.01 15.03; H129 9.30 12.96 15.57; H130 8.42 11.48 15.51; H131 10.15 11.48 15.44; C132 14.76 6.93 16.96; H133 13.85 6.48 16.57; H134 15.61 6.33 16.62; H135 14.72 6.85 18.05; C136 13.45 9.74 16.71; H137 13.55 10.72 16.22; H138 12.54 9.26 16.33; H139 13.30 9.93 17.77; C140 16.55 9.48 16.83; H141 17.39 8.88 16.47; H142 16.62 10.48 16.38; H143 16.67 9.60 17.91"}, "notes_on_the_results": {"doubts": ["In the adsorbed complex, from which the barrier counts, the gas lies 7 Å from the reacting atom. In r²SCAN+rVV10 0.37 eV of that value is its move from there to the path's start."]}, "run_times": ["search for a molecule's low forms with the learned potential OrbMol-v2, 2 runs (14 to 17 atoms): 22 to 34 s each on 8 vCPUs (AMD EPYC).", "search for the step's paths with the learned potential PET-MAD and D3(BJ) (143 atoms): 3,206 s on 16 vCPUs (AMD EPYC).", "r²SCAN+rVV10 relaxation, with the learned potential PET-MAD choosing the steps, 8 runs (126 to 143 atoms): 90 to 310 s each on 16 vCPUs (AMD EPYC, AMD EPYC 9755, Intel Xeon, Intel Xeon 6975P-C).", "r²SCAN+rVV10 single point, with a search for lower electronic states, 11 runs (126 to 143 atoms): 129 to 315 s each on 16 vCPUs (AMD EPYC, AMD EPYC 9755, Intel Xeon, Intel Xeon 6975P-C).", "r²SCAN+rVV10 relaxation of a molecule in the DFT code, with the learned potential PET-MAD choosing the steps, 3 runs (14 to 17 atoms): 24 to 32 s each on 8 vCPUs (AMD EPYC).", "r²SCAN+rVV10 single point of a molecule in the DFT code, with a search for lower electronic states, 5 runs (14 to 17 atoms): 28 to 65 s each on 8 vCPUs (AMD EPYC).", "r²SCAN+rVV10 search for saddles and their ends in the DFT code, with the learned potential PET-MAD choosing the steps (143 atoms): 1,528 s on 16 vCPUs (AMD EPYC).", "rev-vdW-DF2 single point of a molecule in the DFT code, with a search for lower electronic states, 4 runs (14 to 17 atoms): 20 to 41 s each on 8 vCPUs (AMD EPYC).", "RPBE single point of a molecule in the DFT code, with a search for lower electronic states, 4 runs (14 to 17 atoms): 11 to 24 s each on 8 vCPUs (AMD EPYC).", "HSE06-D3(BJ) single point of a molecule in the DFT code, with a search for lower electronic states, 3 runs (14 to 17 atoms): 27 to 38 s each on 8 vCPUs (AMD EPYC).", "ωB97M-V single point of a molecule in the DFT code, with a search for lower electronic states, 2 runs (14 to 17 atoms): 78 to 81 s each on 8 vCPUs (AMD EPYC).", "rev-vdW-DF2 single point, with a search for lower electronic states, 3 runs (126 to 143 atoms): 57 to 136 s each on 16 vCPUs (AMD EPYC, Intel Xeon 6975P-C).", "RPBE single point, with a search for lower electronic states, 3 runs (126 to 143 atoms): 79 to 114 s each on 16 vCPUs (AMD EPYC 9755, Intel Xeon).", "HSE06-D3(BJ) single point, with a search for lower electronic states, 2 runs (126 to 129 atoms): 22 to 28 s each on one H200.", "ωB97M-V single point, with a search for lower electronic states, 2 runs (126 to 129 atoms): 46 to 66 s each on one H200.", "rev-vdW-DF2 single points on 4 structures in the DFT code, with a search for lower electronic states (143 atoms): 319 s on 16 vCPUs (AMD EPYC).", "RPBE single points on 4 structures in the DFT code, with a search for lower electronic states (143 atoms): 235 s on 16 vCPUs (AMD EPYC).", "HSE06-D3(BJ) single points on 4 structures in the DFT code, with a search for lower electronic states (143 atoms): 83 s on one H200.", "ωB97M-V single points on 4 structures in the DFT code, with a search for lower electronic states (143 atoms): 242 s on one H200.", "r²SCAN+rVV10 force constants by finite differences in the DFT code, 6 runs (126 to 143 atoms): 863 to 2,679 s each on 16 vCPUs (AMD EPYC, Intel Xeon, Intel Xeon 6975P-C).", "r²SCAN+rVV10 force constants by finite differences in the DFT code, 2 runs (14 to 17 atoms): 129 to 214 s each on 8 vCPUs (AMD EPYC).", "search for bound states with the learned potential PET-MAD and D3(BJ), 2 runs (143 atoms): 515 to 566 s each on 16 vCPUs (AMD EPYC).", "HSE06-D3(BJ) single point, with a search for lower electronic states (143 atoms): 33 s on one H100.", "ωB97M-V single point, with a search for lower electronic states (143 atoms): 65 s on one H100.", "search for low forms with the learned potential PET-MAD and D3(BJ) (129 atoms): 993 s on 16 vCPUs (AMD EPYC).", "r²SCAN+rVV10 relaxation of a molecule in the DFT code, with the learned potential OrbMol-v2 choosing the steps, 2 runs (14 to 17 atoms): 19 to 21 s each on 16 vCPUs (AMD EPYC).", "HSE06-D3(BJ) single point of a molecule in the DFT code, with a search for lower electronic states (17 atoms): 10 s on one H200.", "ωB97M-V single point of a molecule in the DFT code, with a search for lower electronic states, 2 runs (14 to 17 atoms): 18 s each on one H200.", "a run of the DFT code that needed more memory (14 atoms): 55 s on 8 vCPUs (AMD EPYC)."]}